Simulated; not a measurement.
{"formula": "AgZn3GaS5", "space_group": "P1", "property": "Seebeck coefficient against doping and temperature", "of": {"carriers": "holes"}, "method": {"name": "Boltzmann equation at a constant relaxation time, on HSE06's bands with spin–orbit coupling, as our own script fitted them to its levels and r²SCAN's", "program": "The DFT code and BoltzTraP2 26.3.1", "known_error": "In our only tests with gaps over 1 eV in r²SCAN, on three oxides and TiCoSb, whose gaps reach 2.2 eV, it fell short of all 14 measured coefficients, typically by a third. Our checks add no k-points between the lines that a note describes, so a value can occasionally be off by several times what they show, above all where many bands cross near an edge, as in a supercell."}, "notes": ["Each mass is that of one parabolic band with as many holes and the same conductivity or Seebeck coefficient.", "The values without an axis are for grains of all orientations side by side. In so low a symmetry the axes are the conductivity's principal ones, which are found anew at each doping and temperature.", "While one sign of carrier conducts, the coefficient depends on how the relaxation time changes with energy, and not on its length. The second set of values has scattering in proportion to the density of states, which in doped crystals missed measurements by more, nearly always falling short, and sometimes had the wrong sign.", "The highest power factor is sought among the dopings of 10¹⁷ to 10²¹ per cm³ that give the coefficient the carriers' own sign, and leave the Fermi level within 0.5 eV of the gap.", "Doping only moves the Fermi level in the static crystal's bands, which is crude at 10²¹ per cm³. Phonon drag and polarons are left out, and whether the crystal can be so doped or so heated isn't calculated.", "The remaining notes are on the crystal's structure and ground state.", "r²SCAN puts Cu's and Ag's filled d levels too high, so such a compound's gap is typically 0.6 to 1.1 eV too narrow, and can close."], "values": {"net_doping_per_cm3": [1e+18, 1e+19, 1e+20, 1e+21], "seebeck_coefficient_microvolt_per_K": {"300 K": [565, 369, 192, 70], "600 K": [679, 481, 288, 119], "900 K": [732, 534, 337, 151]}, "seebeck_coefficient_with_scattering_by_density_of_states_microvolt_per_K": {"300 K": [484, 289, 118, 37], "600 K": [602, 404, 216, 68], "900 K": [664, 466, 271, 96]}, "seebeck_coefficient_by_axis_microvolt_per_K": {"best conducting": {"300 K": [545, 350, 175, 61], "600 K": [660, 462, 270, 106], "900 K": [715, 517, 321, 138]}, "second": {"300 K": [600, 404, 220, 78], "600 K": [703, 505, 309, 130], "900 K": [749, 550, 353, 161]}, "third": {"300 K": [585, 388, 205, 80], "600 K": [693, 495, 301, 130], "900 K": [744, 546, 349, 161]}}, "conductivity_over_relaxation_time_1e18_per_ohm_m_s": {"300 K": [0.02, 0.19, 1.8, 14], "600 K": [0.015, 0.15, 1.5, 13], "900 K": [0.013, 0.13, 1.2, 11]}, "conductivity_over_relaxation_time_by_axis_1e18_per_ohm_m_s": {"best conducting": {"300 K": [0.036, 0.35, 2.9, 19], "600 K": [0.024, 0.23, 2.2, 17], "900 K": [0.018, 0.18, 1.7, 14]}, "second": {"300 K": [0.015, 0.15, 1.5, 16], "600 K": [0.015, 0.15, 1.5, 15], "900 K": [0.014, 0.14, 1.4, 13]}, "third": {"300 K": [0.008, 0.08, 0.77, 6.8], "600 K": [0.0071, 0.071, 0.7, 6.5], "900 K": [0.0063, 0.063, 0.63, 5.7]}}, "fermi_level_below_the_valence_band_top_eV": {"300 K": [-0.11, -0.04, 0.02, 0.15], "600 K": [-0.28, -0.16, -0.03, 0.13], "900 K": [-0.48, -0.3, -0.11, 0.1]}, "conductivity_mass_in_electron_masses": {"300 K": [1.4, 1.5, 1.6, 2.0], "600 K": [1.8, 1.9, 1.9, 2.2], "900 K": [2.2, 2.2, 2.3, 2.6]}, "seebeck_mass_in_electron_masses": {"300 K": [1.7, 1.8, 1.9, 2.4], "600 K": [2.1, 2.1, 2.2, 2.2], "900 K": [2.1, 2.1, 2.1, 2.1]}, "highest_power_factor_over_relaxation_time_1e10_W_per_m_K2_s": {"300 K": 7.5, "600 K": 19, "900 K": 25}, "doping_at_that_power_factor_per_cm3": {"300 K": 4e+20, "600 K": 6e+20, "900 K": 7e+20}, "seebeck_coefficient_at_that_power_factor_microvolt_per_K": {"300 K": 116, "600 K": 150, "900 K": 175}, "gap_of_these_bands_eV": 2.85}, "structure": {"cell": {"a": 6.339, "b": 6.667, "c": 10.193, "alpha": 70.97, "beta": 90, "gamma": 89.96}, "sites": [["Ag", "1a", 0, 0, 0], ["Ag", "1a", 0.4981, 0.1329, 0.4015], ["Zn", "1a", 0.0056, 0.7866, 0.407], ["Zn", "1a", 0.0064, 0.4077, 0.1982], ["Zn", "1a", 0.497, 0.3434, 0.9973], ["Zn", "1a", 0.5087, 0.9243, 0.8072], ["Zn", "1a", 0.512, 0.5241, 0.6027], ["Zn", "1a", 1.0029, 0.596, 0.8029], ["Ga", "1a", 0.0052, 0.1915, 0.6002], ["Ga", "1a", 0.5057, 0.7268, 0.2027], ["S", "1a", 0.1007, 0.1283, 0.4016], ["S", "1a", 0.1356, 0.5154, 0.6051], ["S", "1a", 0.1349, 0.3567, 1.0011], ["S", "1a", 0.1393, 0.9303, 0.784], ["S", "1a", 0.1457, 0.7206, 0.2161], ["S", "1a", 0.6025, 0.9985, 0.0085], ["S", "1a", 0.6338, 0.6, 0.7976], ["S", "1a", 0.6369, 0.7737, 0.4], ["S", "1a", 0.6377, 0.4181, 0.1877], ["S", "1a", 0.6456, 0.1926, 0.6179]], "relaxed_in": "r²SCAN", "starting_structure": "a calculated one from the Materials Project"}, "ground_state": {"method": "r²SCAN", "program": "dft", "energy_above_hull_meV_per_atom": 13, "magnetic_order": "none"}, "notes_on_the_results": {"notes": ["The bands are r²SCAN's, corrected by a fit to HSE06's own levels at 37 k-points. Near the edges the fit misses a point that is left out of it by about 1 meV, on average.", "The bands have a gap of 2.85 eV, against a gap of 2.17 eV in r²SCAN with spin–orbit coupling.", "Within 0.3 eV of their top, the valence bands have maxima at Γ (one valley), at Γ (one valley, 0.06 eV lower) and at Γ (one valley, 0.13 eV lower).", "The sums count the calculated bands' states within 1.2 eV of the band edges, with BoltzTraP2's limit on the Fermi function's argument (fd._FD_XMAX) set to 60. For the second set, our script finds the mean squared velocity at each energy in bins of 0.005 meV, on up to eight randomly shifted k-meshes.", "BoltzTraP2 interpolated the bands from 590 k-points that symmetry leaves distinct, and misses further points near the edges by about 1 meV. The crystal's lattice planes lie up to 9.6 Å apart, so each k-point near a band edge was put on a line of 12 across the zone, at right angles to those planes. As a check, the sums were repeated with lines of half as many, and with a Fourier series that is smoother from one line to the next, each time with other random shifts. That changes the given tables of Seebeck coefficients and conductivities by 1% or less, with a coefficient's size taken as at least 86 μV/K and at most 500."]}, "run_times": {"this_property": ["r²SCAN+SOC single point with band energies, 7 runs (20 atoms, 24 k-points): from 24 s (bands at 7 k-points) to 1.7 min (bands at 56 k-points) on 16 vCPUs (AMD EPYC), summing to 6.6 min.", "Gaussian-process model of a hybrid's correction to the bands, 3 runs: 2 s each on 4 vCPUs (Intel Xeon), summing to 6 s.", "HSE06+SOC single point with band energies, 4 runs (20 atoms, 12 k-points, light settings): from 99 s (bands at 6 k-points) to 2.7 min (bands at 9 k-points) on 32 vCPUs (AMD EPYC), summing to 8.4 min.", "r²SCAN+SOC single point with band energies, 5 runs (20 atoms, 24 k-points): from 87 s (bands at 74 k-points) to 3.3 min (bands at 75 k-points) on 16 vCPUs (Intel Xeon), summing to 11 min.", "BoltzTraP2, band interpolation and Boltzmann transport, 3 runs (20 atoms, 18 bands): from 21 s (407 irreducible k-points) to 24 s (590 irreducible k-points) on 4 vCPUs (AMD EPYC), summing to 66 s.", "BoltzTraP2, band interpolation and search for valleys (20 atoms, 18 bands, 224 irreducible k-points): 4 s on 4 vCPUs (AMD EPYC).", "Together these used 9.2 vCPU-hours."]}}